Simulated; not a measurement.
{"formula": "Sr7H12At2", "space_group": "P-6", "property": "refractive index and optical absorption", "method": {"name": "r²SCAN by independent particles, moved to HSE06's gap, without excitons, local fields, phonons or spin–orbit coupling", "program": "dft", "known_error": "In our tests on 54 crystals with direct gaps over 1.2 eV, it missed the refractive index measured below the gap by 3% on average, while Abbe numbers were about a quarter too high, and absorption near the edge was often only half the measured."}, "notes": ["If p, d or f levels of At form a band edge, spin–orbit coupling mixes them, which can brighten a weak or forbidden transition, though not one that parity forbids, and can shrink the spread between polarisations.", "The onsets rest on HSE06's gap, which is too narrow in such halides, and leave out excitons, which lower a real edge and so take back part of that error. In our tests on five, that gap lay from 1.5 eV under the measured edge of absorption to 0.3 above it.", "Coordinates of k are in the reciprocal axes of the conventional cell.", "The remaining notes are on the crystal's structure and ground state.", "Nearly all the compounds of At from which the hull is built are copies of like elements' compounds, so a missing competing phase is likelier than usual.", "Spin–orbit coupling, left out unless a result names it, is strong in At. In our r²SCAN tests it raised four astatides' formation energies by 0.2 eV per At atom, lowered KAtF₄'s by as much, and narrowed the astatides' gaps by up to 0.9 eV.", "The gap in r²SCAN is typically 20 to 30% too narrow, by our tests.", "With spin–orbit coupling a gap in r²SCAN is usually too narrow, so it needn't be nearer the real one than the gap without."], "caution": "Some of these results are doubtful; see the notes after them.", "structure": {"cell": {"a": 10.293, "c": 4.139}, "sites": [["Sr", "1a", 0, 0, 0], ["Sr", "3j", 0.3978, 0.0823, 0], ["Sr", "3k", 0.0923, 0.7148, 0.5], ["H", "3j", 0.1248, 0.2696, 0], ["H", "3j", 0.4197, 0.3566, 0], ["H", "3k", 0.0507, 0.4388, 0.5], ["H", "3k", 0.2078, 0.1003, 0.5], ["At", "1c", "1/3", "2/3", 0], ["At", "1f", "2/3", "1/3", 0.5]], "relaxed_in": "r²SCAN", "starting_structure": "a guess, made by putting other elements into another crystal's structure, with its cell estimated from like compounds, by learned potentials and a fit to DFT's volumes"}, "values": {"refractive_index_at_long_wavelengths": 2.03, "electronic_permittivity": 4.12, "refractive_index_at_589_nm": 2.11, "refractive_index_at_589_nm_by_polarisation": {"across c": 2.12, "along c": 2.09}, "birefringence_at_long_wavelengths": 0.02, "birefringence_at_589_nm": 0.03, "abbe_number": 19, "onset_of_direct_absorption_at_1_per_μm_eV": 4.52, "onset_above_band_gap_eV": 0.45, "onset_of_direct_absorption_at_10_per_μm_eV": 4.78, "direct_absorption_at_589_nm_per_μm": 0, "efficiency_of_an_ideal_solar_cell_0.5_μm_thick_by_direct_absorption_percent": 0.0}, "ground_state": {"method": "r²SCAN", "program": "dft", "energy_above_hull_meV_per_atom": 30, "magnetic_order": "none"}, "notes_on_the_results": {"notes": ["Every transition is moved up by 0.47 eV, which makes the least direct gap 4.50 eV, as in HSE06. The band gap in HSE06 is 4.06 eV, and without phonons nothing is absorbed between the two.", "The transition across r²SCAN's least direct gap, at a point near k = (0.25, 0.08, 0), is weak: its Kane energy 2|p|²/m is 0.16 eV, as a mean over polarisations (0.24 across c and 0.00 along c). The first transition at that point whose mean Kane energy is 1 eV or more lies 0.32 eV higher.", "Some polarisation reaches 1 per μm at 4.51 eV, and at 4.75 eV all of them do, a spread of 0.24 eV. By axis, it is first reached at 4.51 eV across c and 4.75 eV along c.", "Up to 12 eV, the mean ε₂, smoothed by 0.1 eV, has a peak of 8.8 at 5.7 eV.", "Spin–orbit coupling, which is left out, narrows the least direct gap by 0.35 eV, and may move the onsets by as much."]}, "run_times": {"this_property": ["HSE06 single point with band energies (21 atoms, 20 k-points, bands at 6 k-points): 56 s on 16 vCPUs (Intel Xeon).", "r²SCAN single point with independent-particle optics, 2 runs (21 atoms, 63 k-points): 47 s (1 k-point for the optics, 76 empty bands) and 34 min (111 empty bands, k·p interpolation between the k-points) on 4 vCPUs (Intel Xeon).", "Together these used 2.6 vCPU-hours."]}}